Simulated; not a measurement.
{"material": "Hf on In₂AsP(001)", "family": "semiconductors under one contact", "design": {"semiconductor": "In2AsP", "face": "(001)", "contact": "Hf"}, "name": "Hf on In₂AsP(001)", "semiconductor": "In2AsP", "semiconductor_face": "(001)", "contact": "Hf", "contact_structure": "hcp", "contact_space_group": "P6_3/mmc", "spin": "none, so any magnetic order is left out", "terminating_element": null, "segregated_element": null, "method": "Periodic cells of alternating semiconductor and contact, each with two interfaces and its own orientation of the contact, which takes the strain. The learned potential PET-MAD chose each cell's endings and arrangement. Our DFT code then relaxed all but the semiconductor's middle in r²SCAN (PAW, 480 eV). A barrier joins r²SCAN's Fermi level to the bulk's HSE06 band edges through the electrostatic potential in that middle, with spin–orbit coupling in the valence edge. It and the interface energy are means of the cell's two interfaces. The interface energy is against the bulk semiconductor and the strained contact, whose strain energy is the learned potential's, at the chemical potentials given, which are in the middle of any range that is left free, and against the pure element for any added atoms. That with no reservoir has each cell at the potentials that favour it least, of those that the two crystals allow with the difference between the two mixed elements held as given. A relaxation has settled once its forces are under 0.12 eV/Å and the next step promises under 0.03 eV, or once they are under 0.35 eV/Å and two steps have gained under 0.03 eV.", "check_against_measurements": {"summary": "The calculated electron barriers were compared with 84 published values, for cleanly laid metals and a few silicides on 16 semiconductors, and their difference between two semiconductors under one contact was 0.42 eV off (root mean square), or 0.38 eV without two partly finished cases. Diamond, SiC, GaN and ZnO were then set aside, as their barriers had been 0.6 to 1.2 eV off in separate checks of changing the contact, and on the other eleven it was 0.30 eV off, against 0.58 eV for predicting none, with barriers that were 0.16 eV too low on average, and nearly 0.4 eV on ZnS, ZnTe and CdTe. The difference between two contacts on one III–V crystal was worse than predicting none, and so was that between two nitrides or other such compounds on Si or Ge. On Ge, counting a later comparison, six of the seven contacts that were calculated under 0.35 eV measure 0.49 to 0.60. The ordered alloys, InAs, GaSb, AlSb, AlP, BP, BAs, BeTe, CdSe, the polar faces of CdS, compound contacts on any of these but Si and Ge, hole barriers, interface energies and the effect of changing the face are unchecked.", "properties": {"electron barrier": {"bar": "missed, with an error in a change of 0.42 eV, against a bar of 0.40 and 1.50 for predicting no change, once two partly finished cases are counted", "least_change_taken_as_resolved": "0.45 eV"}}, "failed": {"a barrier's change between two contacts on one III–V crystal": "an error in a change of 0.22 eV, against a bar of 0.40 and 0.17 for predicting no change", "a barrier's change between two nitrides or other such compounds on Si or Ge": "an error in a change of 0.36 eV, against a bar of 0.40 and 0.26 for predicting no change"}}, "notes": ["arsenic's chemical potential is against its layers as r²SCAN relaxed them, which lie much further apart than in grey arsenic", "every interface is clean and at 0 K; the search lets the outer 3 to 4 Å of each crystal mix, which for a reactive metal can take up most or all of the contact, as that may be only 11 Å thick", "the search is short and can miss the lowest arrangement, and the barriers have no image lowering or band bending", "the k-mesh is shifted to leave out the zone's centre, so states at a band's very edge aren't sampled; a negative barrier means that the Fermi level lies in the band, and its size is rough", "VASP supplied the band edges' small steps from the k-mesh to the true extrema, and the spin–orbit shift", "the two mixed elements' chemical potentials differ as the energies of formation of InAs and InP do, or as nearly as the contact allows", "In₂AsP is an ordered crystal, which stands for the alloy with equal parts"], "caution": "Some of these results are doubtful; see the notes after them.", "electron_barrier_eV": -0.11, "hole_barrier_eV": 0.86, "hse06_band_gap_eV": 0.75, "interface_energy_J_per_m2": -1.0, "interface_energy_with_no_reservoir_J_per_m2": -0.74, "values_are": "means over the cells", "cells_without_a_result": 0, "barrier_standard_error_eV": 0.08, "barrier_standard_error_is": "from the difference between a cell's two interfaces", "chemical_potentials_against_the_elements_eV": {"In": -0.37, "As": -0.39, "P": -0.37, "Hf": 0.0}, "cells": [{"contact_face": "(0001)", "contact_strains_percent": [4.4, -2.5], "area_angstrom2": 108.3, "formula": "As30Hf70In54P33", "electron_barrier_eV": -0.13, "hole_barrier_eV": 0.88, "interface_energy_J_per_m2": -1.17, "depth_of_the_deepest_atom_whose_bonding_differs_from_the_bulks_angstrom": 4.3, "k_mesh": [4, 2, 1], "largest_force_eV_per_angstrom": 0.041, "relaxation_settled": true, "thickest_mixed_layer_angstrom": 3.8, "contact_atoms": 70, "contact_atoms_over_3.6_angstrom_from_the_semiconductors": 25, "structure_from_the_learned_potential": {"lattice_angstrom": [[8.495, 4.248, 0.0], [-8.495, 8.496, 0.0], [2.797, -0.658, 42.308]], "species": ["Hf", "Hf", "Hf", "Hf", "Hf", "Hf", "Hf", "Hf", "Hf", "Hf", "Hf", "Hf", "P", "P", "P", "P", "Hf", "Hf", "Hf", "Hf", "Hf", "Hf", "Hf", "Hf", "Hf", "Hf", "P", "P", "P", "P", "In", "In", "In", "Hf", "In", "Hf", "In", "In", "As", "As", "As", "As", "As", "As", "In", "In", "In", "In", "In", "In", "P", "P", "P", "P", "P", "P", "In", "In", "In", "In", "In", "In", "As", "As", "As", "As", "As", "As", "In", "In", "In", "In", "In", "In", "P", "P", "P", "P", "P", "P", "In", "In", "In", "In", "In", "In", "As", "As", "As", "As", "As", "As", "In", "In", "In", "In", "In", "In", "P", "P", "P", "P", "P", "P", "In", "In", "In", "In", "In", "In", "As", "As", "As", "As", "As", "As", "In", "In", "In", "In", "In", "In", "P", "P", "P", "P", "P", "P", "In", "In", "In", "In", "In", "P", "In", "Hf", "Hf", "Hf", "Hf", "Hf", "Hf", "Hf", "Hf", "Hf", "Hf", "As", "As", "As", "As", "As", "As", "Hf", "Hf", "Hf", "Hf", "Hf", "Hf", "Hf", "Hf", "Hf", "Hf", "Hf", "Hf", "Hf", "Hf", "Hf", "Hf", "Hf", "Hf", "Hf", "Hf", "Hf", "Hf", "Hf", "Hf", "Hf", "Hf", "Hf", "Hf", "Hf", "Hf", "Hf", "Hf", "Hf", "Hf", "Hf", "Hf"], "cartesian_positions_angstrom": [[1.763, 1.845, -17.88], [1.707, 8.257, -17.725], [4.764, 3.297, -17.801], [7.651, 4.631, -17.776], [-6.735, 7.19, -17.77], [-0.849, 3.547, -17.673], [4.649, 6.496, -17.657], [-3.908, 8.599, -17.659], [-4.043, 5.447, -17.722], [-1.155, 6.787, -17.509], [-1.08, 9.989, -17.575], [1.703, 5.285, -17.145], [3.484, 1.99, -16.067], [-2.767, 4.019, -15.966], [6.438, 3.53, -15.754], [2.496, 9.86, -15.724], [0.314, 7.943, -15.046], [0.194, 11.183, -14.991], [-1.709, 1.798, -15.038], [-2.746, 9.617, -14.962], [3.486, 7.466, -14.958], [-0.693, 4.994, -14.84], [-5.644, 8.31, -14.983], [4.102, 4.2, -14.795], [-3.437, 6.381, -14.776], [1.305, 2.707, -14.748], [1.807, 5.466, -14.553], [-1.473, 6.929, -13.228], [3.785, 2.086, -13.251], [5.001, 6.068, -13.24], [2.326, 10.378, -12.953], [-0.768, 9.654, -12.578], [0.302, 0.399, -12.539], [0.917, 6.496, -12.366], [-0.226, 3.45, -12.231], [-4.005, 8.382, -12.251], [4.327, 8.387, -12.104], [4.334, 4.131, -11.58], [1.906, 4.378, -10.607], [1.996, 8.378, -10.643], [-6.23, 8.488, -10.656], [-2.1, 4.192, -10.497], [-2.098, 8.621, -10.439], [6.68, 4.22, -10.51], [2.13, 6.406, -8.878], [-6.408, 6.372, -9.022], [-2.119, 10.7, -8.876], [-2.128, 2.064, -8.94], [-2.094, 6.38, -8.978], [2.102, 2.074, -8.998], [4.247, 6.372, -7.501], [-4.247, 6.372, -7.501], [0.0, 10.62, -7.501], [0.0, 2.124, -7.501], [0.0, 6.372, -7.501], [4.247, 2.124, -7.501], [-4.247, 4.248, -6.048], [-4.247, 8.496, -6.048], [0.0, 0.0, -6.048], [0.0, 4.248, -6.048], [0.0, 8.496, -6.048], [4.247, 4.248, -6.048], [2.124, 8.496, -4.501], [-6.371, 8.496, -4.501], [6.371, 4.248, -4.501], [-2.124, 4.248, -4.501], [-2.124, 8.496, -4.501], [2.124, 4.248, -4.501], [2.124, 6.372, -2.952], [-6.371, 6.372, -2.952], [-2.124, 10.62, -2.952], [-2.124, 2.124, -2.952], [-2.124, 6.372, -2.952], [2.124, 2.124, -2.952], [4.247, 6.372, -1.5], [-4.247, 6.372, -1.5], [0.0, 10.62, -1.5], [0.0, 2.124, -1.5], [0.0, 6.372, -1.5], [4.247, 2.124, -1.5], [-4.247, 4.248, -0.047], [-4.247, 8.496, -0.047], [0.0, 0.0, -0.047], [0.0, 4.248, -0.047], [0.0, 8.496, -0.047], [4.247, 4.248, -0.047], [2.124, 8.496, 1.5], [-6.371, 8.496, 1.5], [6.371, 4.248, 1.5], [-2.124, 4.248, 1.5], [-2.124, 8.496, 1.5], [2.124, 4.248, 1.5], [2.124, 6.372, 3.048], [-6.371, 6.372, 3.048], [-2.124, 10.62, 3.048], [-2.124, 2.124, 3.048], [-2.124, 6.372, 3.048], [2.124, 2.124, 3.048], [4.247, 6.372, 4.501], [-4.247, 6.372, 4.501], [0.0, 10.62, 4.501], [0.0, 2.124, 4.501], [0.0, 6.372, 4.501], [4.247, 2.124, 4.501], [-4.247, 4.248, 5.954], [-4.247, 8.496, 5.954], [0.0, 0.0, 5.954], [0.0, 4.248, 5.954], [0.0, 8.496, 5.954], [4.247, 4.248, 5.954], [2.124, 8.496, 7.501], [-6.371, 8.496, 7.501], [6.371, 4.248, 7.501], [-2.124, 4.248, 7.501], [-2.124, 8.496, 7.501], [2.124, 4.248, 7.501], [1.867, 6.413, 9.114], [-6.484, 6.387, 9.044], [-2.153, 10.609, 9.067], [-2.01, 2.122, 8.973], [-2.145, 6.343, 9.166], [2.147, 2.119, 8.944], [4.278, 6.216, 10.269], [-4.306, 10.509, 10.433], [0.096, 2.237, 10.446], [-4.359, 6.269, 10.566], [-0.1, 10.641, 10.63], [-0.487, 5.727, 11.386], [0.827, 8.266, 11.438], [3.185, 4.091, 11.525], [3.685, 8.183, 11.814], [-5.016, 8.556, 11.954], [0.224, 0.247, 12.003], [-2.036, 8.384, 12.42], [5.607, 5.55, 12.481], [0.283, 3.647, 12.604], [-2.804, 5.996, 12.671], [-0.737, 10.431, 13.302], [-0.2, 6.766, 13.853], [1.85, 9.176, 14.309], [3.511, 4.412, 14.416], [-6.614, 8.136, 14.5], [-3.297, 8.717, 14.571], [4.706, 7.623, 14.599], [-0.997, 1.487, 14.664], [-1.334, 4.382, 14.661], [1.666, 2.395, 14.722], [-4.432, 6.278, 14.87], [-2.811, 11.361, 14.955], [2.199, 6.628, 15.149], [-0.656, 8.775, 15.468], [0.819, 4.429, 16.393], [-2.156, 6.31, 16.51], [3.565, 2.555, 16.841], [0.649, 10.782, 16.933], [-2.055, 3.096, 17.113], [-4.94, 7.928, 17.106], [6.415, 4.222, 17.165], [3.538, 8.916, 17.119], [0.703, 1.244, 17.121], [3.674, 5.734, 17.235], [0.72, 7.468, 17.297], [-2.291, 9.511, 17.36], [-6.81, 8.216, 19.577], [-4.098, 9.69, 19.592], [1.705, 3.034, 19.391], [-0.957, 4.873, 19.278], [-3.808, 6.409, 19.451], [-1.068, 11.143, 19.578], [4.606, 4.28, 19.678], [1.828, 6.11, 19.727], [-1.087, 7.904, 19.672], [-1.105, 1.564, 19.676], [4.604, 7.486, 19.648], [1.729, 9.324, 19.563], [0.797, 1.297, 22.139], [3.551, 2.765, 22.047], [0.727, 4.472, 22.064], [-2.044, 6.27, 22.017], [-4.856, 8.024, 22.0], [6.347, 4.209, 22.219], [3.584, 5.872, 22.26], [0.817, 7.68, 22.19], [-2.06, 9.518, 22.039], [-2.074, 3.134, 22.147], [3.585, 9.124, 22.092], [0.813, 10.871, 22.076]]}, "structure_relaxed_in_r2scan": {"lattice_angstrom": [[8.495, 4.248, 0.0], [-8.495, 8.496, 0.0], [2.769, -0.687, 42.227]], "species": ["Hf", "Hf", "Hf", "Hf", "Hf", "Hf", "Hf", "Hf", "Hf", "Hf", "Hf", "Hf", "P", "P", "P", "P", "Hf", "Hf", "Hf", "Hf", "Hf", "Hf", "Hf", "Hf", "Hf", "Hf", "P", "P", "P", "P", "In", "In", "In", "Hf", "In", "Hf", "In", "In", "As", "As", "As", "As", "As", "As", "In", "In", "In", "In", "In", "In", "P", "P", "P", "P", "P", "P", "In", "In", "In", "In", "In", "In", "As", "As", "As", "As", "As", "As", "In", "In", "In", "In", "In", "In", "P", "P", "P", "P", "P", "P", "In", "In", "In", "In", "In", "In", "As", "As", "As", "As", "As", "As", "In", "In", "In", "In", "In", "In", "P", "P", "P", "P", "P", "P", "In", "In", "In", "In", "In", "In", "As", "As", "As", "As", "As", "As", "In", "In", "In", "In", "In", "In", "P", "P", "P", "P", "P", "P", "In", "In", "In", "In", "In", "P", "In", "Hf", "Hf", "Hf", "Hf", "Hf", "Hf", "Hf", "Hf", "Hf", "Hf", "As", "As", "As", "As", "As", "As", "Hf", "Hf", "Hf", "Hf", "Hf", "Hf", "Hf", "Hf", "Hf", "Hf", "Hf", "Hf", "Hf", "Hf", "Hf", "Hf", "Hf", "Hf", "Hf", "Hf", "Hf", "Hf", "Hf", "Hf", "Hf", "Hf", "Hf", "Hf", "Hf", "Hf", "Hf", "Hf", "Hf", "Hf", "Hf", "Hf"], "cartesian_positions_angstrom": [[1.752, 1.843, -17.874], [1.733, 8.281, -17.705], [4.78, 3.314, -17.788], [7.672, 4.613, -17.744], [-6.713, 7.19, -17.755], [-0.89, 3.567, -17.652], [4.618, 6.506, -17.667], [-3.915, 8.609, -17.688], [-4.009, 5.466, -17.642], [-1.06, 6.824, -17.543], [-1.049, 10.002, -17.589], [1.686, 5.299, -17.138], [3.492, 1.988, -16.066], [-2.802, 3.97, -15.907], [6.431, 3.498, -15.73], [2.501, 9.85, -15.686], [0.354, 7.944, -15.016], [0.204, 11.175, -14.99], [-1.732, 1.768, -15.034], [-2.752, 9.573, -14.95], [3.461, 7.465, -14.942], [-0.727, 5.038, -14.897], [-5.653, 8.305, -14.991], [4.088, 4.23, -14.817], [-3.526, 6.322, -14.659], [1.291, 2.75, -14.782], [1.797, 5.468, -14.525], [-1.473, 6.939, -13.25], [3.724, 2.091, -13.295], [4.986, 6.056, -13.213], [2.281, 10.398, -12.902], [-0.791, 9.722, -12.58], [0.259, 0.34, -12.532], [0.87, 6.446, -12.353], [-0.283, 3.427, -12.334], [-3.974, 8.424, -12.283], [4.348, 8.424, -12.126], [4.304, 4.109, -11.569], [1.88, 4.342, -10.598], [1.987, 8.379, -10.677], [-6.212, 8.488, -10.67], [-2.078, 4.189, -10.504], [-2.069, 8.619, -10.454], [6.668, 4.206, -10.519], [2.133, 6.393, -8.903], [-6.399, 6.371, -9.025], [-2.123, 10.688, -8.888], [-2.136, 2.062, -8.956], [-2.089, 6.384, -8.991], [2.107, 2.078, -9.003], [4.247, 6.372, -7.501], [-4.247, 6.372, -7.501], [0.0, 10.62, -7.501], [0.0, 2.124, -7.501], [0.0, 6.372, -7.501], [4.247, 2.124, -7.501], [-4.247, 4.248, -6.048], [-4.247, 8.496, -6.048], [0.0, 0.0, -6.048], [0.0, 4.248, -6.048], [0.0, 8.496, -6.048], [4.247, 4.248, -6.048], [2.124, 8.496, -4.501], [-6.371, 8.496, -4.501], [6.371, 4.248, -4.501], [-2.124, 4.248, -4.501], [-2.124, 8.496, -4.501], [2.124, 4.248, -4.501], [2.124, 6.372, -2.952], [-6.371, 6.372, -2.952], [-2.124, 10.62, -2.952], [-2.124, 2.124, -2.952], [-2.124, 6.372, -2.952], [2.124, 2.124, -2.952], [4.247, 6.372, -1.5], [-4.247, 6.372, -1.5], [0.0, 10.62, -1.5], [0.0, 2.124, -1.5], [0.0, 6.372, -1.5], [4.247, 2.124, -1.5], [-4.247, 4.248, -0.047], [-4.247, 8.496, -0.047], [0.0, 0.0, -0.047], [0.0, 4.248, -0.047], [0.0, 8.496, -0.047], [4.247, 4.248, -0.047], [2.124, 8.496, 1.5], [-6.371, 8.496, 1.5], [6.371, 4.248, 1.5], [-2.124, 4.248, 1.5], [-2.124, 8.496, 1.5], [2.124, 4.248, 1.5], [2.124, 6.372, 3.048], [-6.371, 6.372, 3.048], [-2.124, 10.62, 3.048], [-2.124, 2.124, 3.048], [-2.124, 6.372, 3.048], [2.124, 2.124, 3.048], [4.247, 6.372, 4.501], [-4.247, 6.372, 4.501], [0.0, 10.62, 4.501], [0.0, 2.124, 4.501], [0.0, 6.372, 4.501], [4.247, 2.124, 4.501], [-4.247, 4.248, 5.954], [-4.247, 8.496, 5.954], [0.0, 0.0, 5.954], [0.0, 4.248, 5.954], [0.0, 8.496, 5.954], [4.247, 4.248, 5.954], [2.124, 8.496, 7.501], [-6.371, 8.496, 7.501], [6.371, 4.248, 7.501], [-2.124, 4.248, 7.501], [-2.124, 8.496, 7.501], [2.124, 4.248, 7.501], [1.895, 6.414, 9.17], [-6.498, 6.381, 9.054], [-2.145, 10.609, 9.083], [-2.005, 2.124, 8.994], [-2.187, 6.343, 9.185], [2.147, 2.121, 8.948], [4.311, 6.174, 10.307], [-4.317, 10.469, 10.42], [0.101, 2.246, 10.449], [-4.39, 6.258, 10.578], [-0.089, 10.66, 10.639], [-0.475, 5.781, 11.424], [0.852, 8.279, 11.482], [3.25, 4.046, 11.599], [3.698, 8.144, 11.826], [-4.996, 8.538, 12.004], [0.175, 0.272, 12.056], [-2.076, 8.403, 12.441], [5.669, 5.447, 12.506], [0.375, 3.641, 12.603], [-2.834, 6.0, 12.709], [-0.749, 10.405, 13.305], [-0.224, 6.792, 13.856], [1.841, 9.167, 14.343], [3.58, 4.432, 14.492], [-6.599, 8.178, 14.548], [-3.338, 8.707, 14.598], [4.707, 7.632, 14.596], [-0.941, 1.594, 14.662], [-1.328, 4.4, 14.625], [1.717, 2.435, 14.74], [-4.451, 6.28, 14.886], [-2.832, 11.332, 14.978], [2.194, 6.619, 15.154], [-0.664, 8.776, 15.497], [0.781, 4.454, 16.422], [-2.148, 6.331, 16.535], [3.573, 2.575, 16.935], [0.623, 10.823, 16.973], [-2.071, 3.118, 17.118], [-4.935, 7.895, 17.141], [6.433, 4.248, 17.139], [3.558, 8.908, 17.155], [0.693, 1.291, 17.171], [3.672, 5.732, 17.283], [0.741, 7.494, 17.307], [-2.297, 9.52, 17.399], [-6.822, 8.204, 19.557], [-4.154, 9.693, 19.605], [1.689, 3.056, 19.396], [-0.986, 4.846, 19.321], [-3.763, 6.41, 19.451], [-1.081, 11.198, 19.573], [4.616, 4.216, 19.631], [1.839, 6.11, 19.704], [-1.045, 7.889, 19.677], [-1.156, 1.569, 19.644], [4.63, 7.49, 19.629], [1.739, 9.352, 19.542], [0.778, 1.249, 22.115], [3.495, 2.782, 22.06], [0.699, 4.462, 22.05], [-2.068, 6.244, 22.012], [-4.897, 7.958, 21.964], [6.286, 4.168, 22.176], [3.593, 5.83, 22.223], [0.83, 7.629, 22.172], [-2.12, 9.493, 21.961], [-2.095, 3.16, 22.103], [3.544, 9.099, 22.07], [0.78, 10.815, 22.043]]}}, {"contact_face": "(10-11)", "contact_strains_percent": [1.8, -3.7], "area_angstrom2": 54.1, "formula": "As15Hf35In27P17", "electron_barrier_eV": -0.1, "hole_barrier_eV": 0.85, "interface_energy_J_per_m2": -1.0, "rough_electron_barriers_at_the_semiconductors_upper_and_lower_faces_from_the_field_in_its_middle_eV": [-0.41, 0.21], "k_mesh": [6, 4, 1], "largest_force_eV_per_angstrom": 0.056, "relaxation_settled": true, "thickest_mixed_layer_angstrom": 2.6, "contact_atoms": 35, "contact_atoms_over_3.6_angstrom_from_the_semiconductors": 13, "structure_from_the_learned_potential": {"lattice_angstrom": [[4.247, 4.248, 0.0], [-8.495, 4.248, 0.0], [-4.407, -0.437, 42.603]], "species": ["Hf", "Hf", "Hf", "Hf", "Hf", "Hf", "P", "P", "Hf", "Hf", "Hf", "Hf", "Hf", "P", "P", "In", "In", "In", "As", "As", "As", "In", "In", "In", "P", "P", "P", "In", "In", "In", "As", "As", "As", "In", "In", "In", "P", "P", "P", "In", "In", "In", "As", "As", "As", "In", "In", "In", "P", "P", "P", "In", "In", "In", "As", "As", "As", "In", "In", "In", "P", "P", "P", "In", "In", "In", "Hf", "Hf", "P", "As", "Hf", "Hf", "Hf", "Hf", "As", "As", "Hf", "Hf", "Hf", "Hf", "Hf", "Hf", "Hf", "Hf", "Hf", "Hf", "Hf", "Hf", "Hf", "Hf", "Hf", "Hf", "Hf", "Hf"], "cartesian_positions_angstrom": [[-3.831, 4.316, -17.703], [-6.775, 5.7, -17.705], [-1.023, 2.854, -17.614], [-3.948, 7.315, -17.373], [1.722, 4.524, -17.322], [-0.967, 6.057, -17.06], [-2.134, 4.296, -15.792], [2.585, 2.63, -15.494], [-5.775, 4.171, -15.13], [-0.347, 0.592, -15.095], [0.246, 3.73, -14.866], [-2.884, 2.292, -14.728], [-3.497, 6.16, -14.618], [-0.989, 6.133, -14.072], [-0.818, 2.113, -13.134], [-4.286, 4.63, -12.192], [-4.126, 8.102, -12.184], [0.022, 4.276, -11.837], [-6.333, 4.252, -10.546], [-2.228, 4.299, -10.504], [2.267, 4.209, -10.5], [-2.123, 6.406, -8.938], [-6.381, 6.351, -8.943], [-2.118, 2.127, -8.966], [-4.247, 2.124, -7.501], [-4.247, 6.372, -7.501], [0.0, 2.124, -7.501], [-4.247, 4.248, -6.048], [0.0, 0.0, -6.048], [0.0, 4.248, -6.048], [-6.371, 4.248, -4.501], [2.124, 4.248, -4.501], [-2.124, 4.248, -4.501], [-2.124, 6.372, -2.952], [-6.371, 6.372, -2.952], [-2.124, 2.124, -2.952], [-4.247, 2.124, -1.5], [-4.247, 6.372, -1.5], [0.0, 2.124, -1.5], [-4.247, 4.248, -0.047], [0.0, 0.0, -0.047], [0.0, 4.248, -0.047], [-6.371, 4.248, 1.5], [2.124, 4.248, 1.5], [-2.124, 4.248, 1.5], [-2.124, 6.372, 3.048], [-6.371, 6.372, 3.048], [-2.124, 2.124, 3.048], [-4.247, 2.124, 4.501], [-4.247, 6.372, 4.501], [0.0, 2.124, 4.501], [-4.247, 4.248, 5.954], [0.0, 0.0, 5.954], [0.0, 4.248, 5.954], [-6.371, 4.248, 7.501], [2.124, 4.248, 7.501], [-2.124, 4.248, 7.501], [-2.136, 6.365, 9.019], [-6.43, 6.368, 9.055], [-2.061, 2.14, 9.061], [0.009, 6.085, 10.471], [0.009, 2.131, 10.602], [-4.267, 6.613, 10.5], [-4.363, 4.222, 11.184], [-1.045, 1.038, 12.702], [1.059, 3.2, 12.739], [-0.287, 6.005, 13.082], [-3.888, 6.716, 13.117], [-5.975, 3.897, 13.296], [-2.493, 4.411, 13.207], [-7.298, 5.361, 15.122], [2.514, 3.991, 15.184], [-1.23, 3.128, 15.175], [-4.315, 4.294, 15.353], [0.181, 5.596, 15.634], [-3.386, 6.92, 15.738], [-2.037, 5.172, 17.47], [-5.17, 6.481, 17.658], [0.728, 3.675, 17.603], [-0.794, 1.091, 17.861], [-3.553, 2.626, 17.956], [-6.52, 3.924, 17.963], [-1.319, 3.314, 20.02], [-4.14, 4.772, 20.018], [1.475, 1.859, 20.09], [1.394, 4.923, 20.35], [-1.414, 6.373, 20.332], [-4.306, 7.749, 20.38], [-3.397, 2.881, 22.463], [-6.189, 4.313, 22.545], [-0.598, 1.445, 22.475], [-0.667, 4.501, 22.8], [-3.47, 5.931, 22.848], [2.145, 3.049, 22.863]]}, "structure_relaxed_in_r2scan": {"lattice_angstrom": [[4.247, 4.248, 0.0], [-8.495, 4.248, 0.0], [-4.364, -0.413, 42.559]], "species": ["Hf", "Hf", "Hf", "Hf", "Hf", "Hf", "P", "P", "Hf", "Hf", "Hf", "Hf", "Hf", "P", "P", "In", "In", "In", "As", "As", "As", "In", "In", "In", "P", "P", "P", "In", "In", "In", "As", "As", "As", "In", "In", "In", "P", "P", "P", "In", "In", "In", "As", "As", "As", "In", "In", "In", "P", "P", "P", "In", "In", "In", "As", "As", "As", "In", "In", "In", "P", "P", "P", "In", "In", "In", "Hf", "Hf", "P", "As", "Hf", "Hf", "Hf", "Hf", "As", "As", "Hf", "Hf", "Hf", "Hf", "Hf", "Hf", "Hf", "Hf", "Hf", "Hf", "Hf", "Hf", "Hf", "Hf", "Hf", "Hf", "Hf", "Hf"], "cartesian_positions_angstrom": [[-3.812, 4.332, -17.699], [-6.81, 5.701, -17.688], [-1.033, 2.886, -17.579], [-3.966, 7.291, -17.382], [1.732, 4.522, -17.345], [-0.949, 6.084, -17.037], [-2.126, 4.324, -15.764], [2.583, 2.608, -15.472], [-5.739, 4.17, -15.116], [-0.355, 0.614, -15.139], [0.262, 3.7, -14.881], [-2.901, 2.289, -14.76], [-3.515, 6.181, -14.614], [-1.011, 6.087, -14.11], [-0.848, 2.084, -13.132], [-4.268, 4.685, -12.188], [-4.146, 8.096, -12.221], [0.05, 4.245, -11.864], [-6.34, 4.257, -10.567], [-2.194, 4.289, -10.503], [2.271, 4.205, -10.487], [-2.116, 6.405, -8.959], [-6.388, 6.341, -8.951], [-2.117, 2.128, -8.974], [-4.247, 2.124, -7.501], [-4.247, 6.372, -7.501], [0.0, 2.124, -7.501], [-4.247, 4.248, -6.048], [0.0, 0.0, -6.048], [0.0, 4.248, -6.048], [-6.371, 4.248, -4.501], [2.124, 4.248, -4.501], [-2.124, 4.248, -4.501], [-2.124, 6.372, -2.952], [-6.371, 6.372, -2.952], [-2.124, 2.124, -2.952], [-4.247, 2.124, -1.5], [-4.247, 6.372, -1.5], [0.0, 2.124, -1.5], [-4.247, 4.248, -0.047], [0.0, 0.0, -0.047], [0.0, 4.248, -0.047], [-6.371, 4.248, 1.5], [2.124, 4.248, 1.5], [-2.124, 4.248, 1.5], [-2.124, 6.372, 3.048], [-6.371, 6.372, 3.048], [-2.124, 2.124, 3.048], [-4.247, 2.124, 4.501], [-4.247, 6.372, 4.501], [0.0, 2.124, 4.501], [-4.247, 4.248, 5.954], [0.0, 0.0, 5.954], [0.0, 4.248, 5.954], [-6.371, 4.248, 7.501], [2.124, 4.248, 7.501], [-2.124, 4.248, 7.501], [-2.152, 6.361, 9.033], [-6.434, 6.367, 9.069], [-2.055, 2.138, 9.073], [0.008, 6.095, 10.454], [0.008, 2.123, 10.619], [-4.277, 6.629, 10.508], [-4.372, 4.233, 11.179], [-1.052, 1.059, 12.725], [1.04, 3.231, 12.743], [-0.328, 6.019, 13.09], [-4.002, 6.711, 13.173], [-5.989, 3.901, 13.274], [-2.535, 4.389, 13.21], [-7.335, 5.347, 15.038], [2.469, 4.0, 15.166], [-1.167, 3.154, 15.141], [-4.289, 4.327, 15.356], [0.205, 5.644, 15.63], [-3.315, 6.923, 15.729], [-2.047, 5.18, 17.497], [-5.124, 6.494, 17.665], [0.716, 3.659, 17.593], [-0.812, 1.049, 17.954], [-3.541, 2.6, 18.01], [-6.545, 3.929, 17.998], [-1.327, 3.328, 20.017], [-4.17, 4.779, 20.033], [1.476, 1.873, 20.066], [1.428, 4.918, 20.359], [-1.399, 6.385, 20.359], [-4.263, 7.755, 20.418], [-3.387, 2.902, 22.42], [-6.166, 4.333, 22.518], [-0.595, 1.464, 22.43], [-0.617, 4.514, 22.797], [-3.408, 5.952, 22.83], [2.204, 3.064, 22.836]]}}, {"contact_face": "(10-10)", "contact_strains_percent": [-0.8, -6.1], "area_angstrom2": 90.2, "formula": "As26Hf52In45P28", "electron_barrier_eV": -0.07, "hole_barrier_eV": 0.82, "interface_energy_J_per_m2": -1.01, "rough_electron_barriers_at_the_semiconductors_upper_and_lower_faces_from_the_field_in_its_middle_eV": [-0.19, 0.05], "k_mesh": [4, 2, 1], "largest_force_eV_per_angstrom": 0.104, "relaxation_settled": true, "thickest_mixed_layer_angstrom": 4.7, "contact_atoms": 52, "contact_atoms_over_3.6_angstrom_from_the_semiconductors": 16, "structure_from_the_learned_potential": {"lattice_angstrom": [[4.247, 4.248, 0.0], [-12.742, 8.496, 0.0], [2.037, -4.22, 40.866]], "species": ["Hf", "Hf", "Hf", "Hf", "Hf", "Hf", "P", "Hf", "Hf", "Hf", "P", "Hf", "Hf", "P", "Hf", "Hf", "Hf", "Hf", "P", "P", "In", "P", "Hf", "P", "Hf", "In", "In", "In", "In", "As", "As", "As", "As", "As", "In", "In", "In", "In", "In", "P", "P", "P", "P", "P", "In", "In", "In", "In", "In", "As", "As", "As", "As", "As", "In", "In", "In", "In", "In", "P", "P", "P", "P", "P", "In", "In", "In", "In", "In", "As", "As", "As", "As", "As", "In", "In", "In", "In", "In", "P", "P", "P", "P", "P", "In", "In", "In", "In", "In", "As", "As", "As", "As", "As", "In", "In", "In", "In", "In", "P", "P", "P", "P", "P", "In", "In", "Hf", "In", "Hf", "In", "In", "As", "As", "As", "As", "As", "Hf", "Hf", "Hf", "Hf", "Hf", "As", "Hf", "Hf", "Hf", "Hf", "P", "Hf", "Hf", "Hf", "Hf", "Hf", "Hf", "Hf", "Hf", "Hf", "Hf", "Hf", "Hf", "Hf", "Hf", "Hf", "Hf", "Hf", "Hf", "Hf", "Hf", "Hf", "Hf", "Hf", "Hf"], "cartesian_positions_angstrom": [[-7.162, 9.788, -17.838], [1.48, 4.136, -17.575], [-9.145, 7.79, -17.196], [-3.237, 6.921, -17.095], [-5.454, 4.799, -17.123], [-1.31, 2.686, -16.821], [-6.068, 7.549, -16.854], [-0.194, 6.177, -16.109], [0.753, 0.535, -16.224], [-4.399, 9.476, -15.719], [-6.682, 10.95, -15.746], [-2.906, 4.697, -15.223], [-9.351, 10.616, -15.562], [2.592, 4.626, -15.257], [0.4, 3.464, -14.478], [-7.286, 8.644, -14.654], [-5.132, 6.547, -14.584], [-2.193, 7.771, -14.301], [-0.892, 5.58, -13.666], [1.614, 1.328, -13.882], [-2.444, 2.337, -13.532], [-7.559, 6.259, -13.575], [-10.004, 7.554, -13.657], [-8.06, 10.612, -13.144], [3.889, 4.464, -12.809], [-4.107, 4.746, -12.267], [-4.359, 8.218, -12.165], [-0.152, 3.826, -11.621], [-8.37, 8.656, -11.465], [-10.924, 8.48, -10.719], [-2.081, 8.486, -10.69], [-2.337, 4.295, -10.328], [2.287, 4.267, -10.608], [-6.147, 8.533, -10.26], [-6.373, 10.781, -8.912], [-2.113, 6.483, -8.942], [-6.362, 6.254, -8.948], [2.134, 2.136, -9.019], [-2.152, 2.068, -8.929], [-8.495, 6.372, -7.501], [0.0, 6.372, -7.501], [-4.247, 6.372, -7.501], [-8.495, 10.62, -7.501], [0.0, 2.124, -7.501], [-8.495, 8.496, -6.048], [-4.247, 4.248, -6.048], [-4.247, 8.496, -6.048], [0.0, 0.0, -6.048], [0.0, 4.248, -6.048], [-10.618, 8.496, -4.501], [-6.371, 4.248, -4.501], [-6.371, 8.496, -4.501], [2.124, 4.248, -4.501], [-2.124, 4.248, -4.501], [-6.371, 10.62, -2.952], [-2.124, 6.372, -2.952], [-6.371, 6.372, -2.952], [2.124, 2.124, -2.952], [-2.124, 2.124, -2.952], [-8.495, 6.372, -1.5], [0.0, 6.372, -1.5], [-4.247, 6.372, -1.5], [-8.495, 10.62, -1.5], [0.0, 2.124, -1.5], [-8.495, 8.496, -0.047], [-4.247, 4.248, -0.047], [-4.247, 8.496, -0.047], [0.0, 0.0, -0.047], [0.0, 4.248, -0.047], [-10.618, 8.496, 1.5], [-6.371, 4.248, 1.5], [-6.371, 8.496, 1.5], [2.124, 4.248, 1.5], [-2.124, 4.248, 1.5], [-6.371, 10.62, 3.048], [-2.124, 6.372, 3.048], [-6.371, 6.372, 3.048], [2.124, 2.124, 3.048], [-2.124, 2.124, 3.048], [-8.495, 6.372, 4.501], [0.0, 6.372, 4.501], [-4.247, 6.372, 4.501], [-8.495, 10.62, 4.501], [0.0, 2.124, 4.501], [-8.495, 8.496, 5.954], [-4.247, 4.248, 5.954], [-4.247, 8.496, 5.954], [0.0, 0.0, 5.954], [0.0, 4.248, 5.954], [-10.618, 8.496, 7.501], [-6.371, 4.248, 7.501], [-6.371, 8.496, 7.501], [2.124, 4.248, 7.501], [-2.124, 4.248, 7.501], [-6.325, 10.607, 9.018], [-2.127, 6.367, 8.995], [-6.508, 6.398, 9.064], [2.053, 2.144, 9.044], [-1.982, 2.096, 9.073], [-8.498, 10.524, 10.343], [-4.287, 6.636, 10.362], [0.052, 6.216, 10.452], [0.05, 1.946, 10.622], [-8.576, 6.494, 10.655], [-4.304, 4.271, 11.291], [-11.853, 8.187, 11.831], [-8.842, 8.683, 11.96], [0.203, 5.646, 12.956], [-4.632, 6.77, 12.888], [-0.001, 2.682, 13.12], [-4.647, 10.124, 13.282], [-2.539, 5.076, 13.343], [-6.209, 4.484, 13.252], [-6.687, 8.298, 13.542], [3.307, 4.364, 13.806], [-10.229, 10.128, 13.827], [-8.844, 8.338, 15.221], [-2.443, 1.692, 15.394], [-2.783, 7.027, 15.242], [-0.944, 4.257, 15.482], [-4.18, 4.282, 15.356], [-7.076, 11.063, 15.587], [-6.514, 6.201, 15.382], [0.8, 1.085, 15.878], [-5.188, 9.157, 16.221], [3.02, 3.136, 16.236], [-0.589, 6.47, 16.682], [-8.033, 9.751, 17.882], [-2.364, 8.445, 17.656], [-4.562, 6.389, 17.655], [-0.973, 2.455, 17.971], [1.025, 4.656, 17.994], [-10.294, 7.691, 17.916], [-3.793, 3.364, 18.802], [-7.389, 6.976, 18.24], [-10.913, 10.415, 19.125], [-1.781, 5.482, 18.777], [-5.275, 9.212, 19.256], [-8.808, 12.482, 19.189], [-5.8, 5.298, 20.265], [-8.949, 8.432, 20.396], [0.026, 3.684, 20.835], [-3.507, 7.206, 20.691], [-7.043, 10.832, 21.108], [-2.128, 1.593, 20.76], [-2.723, 4.461, 21.738], [-6.357, 7.98, 21.757], [-9.919, 11.447, 22.04], [-0.686, 6.656, 21.604], [-8.362, 5.79, 22.106], [-12.029, 9.348, 22.064]]}, "structure_relaxed_in_r2scan": {"lattice_angstrom": [[4.247, 4.248, 0.0], [-12.742, 8.496, 0.0], [2.068, -4.19, 40.883]], "species": ["Hf", "Hf", "Hf", "Hf", "Hf", "Hf", "P", "Hf", "Hf", "Hf", "P", "Hf", "Hf", "P", "Hf", "Hf", "Hf", "Hf", "P", "P", "In", "P", "Hf", "P", "Hf", "In", "In", "In", "In", "As", "As", "As", "As", "As", "In", "In", "In", "In", "In", "P", "P", "P", "P", "P", "In", "In", "In", "In", "In", "As", "As", "As", "As", "As", "In", "In", "In", "In", "In", "P", "P", "P", "P", "P", "In", "In", "In", "In", "In", "As", "As", "As", "As", "As", "In", "In", "In", "In", "In", "P", "P", "P", "P", "P", "In", "In", "In", "In", "In", "As", "As", "As", "As", "As", "In", "In", "In", "In", "In", "P", "P", "P", "P", "P", "In", "In", "Hf", "In", "Hf", "In", "In", "As", "As", "As", "As", "As", "Hf", "Hf", "Hf", "Hf", "Hf", "As", "Hf", "Hf", "Hf", "Hf", "P", "Hf", "Hf", "Hf", "Hf", "Hf", "Hf", "Hf", "Hf", "Hf", "Hf", "Hf", "Hf", "Hf", "Hf", "Hf", "Hf", "Hf", "Hf", "Hf", "Hf", "Hf", "Hf", "Hf", "Hf"], "cartesian_positions_angstrom": [[-7.156, 9.802, -17.782], [1.388, 4.067, -17.549], [-9.177, 7.833, -17.166], [-3.258, 6.884, -17.126], [-5.486, 4.741, -17.142], [-1.397, 2.6, -16.847], [-6.106, 7.535, -16.818], [-0.265, 6.109, -16.17], [0.758, 0.534, -16.206], [-4.344, 9.469, -15.683], [-6.622, 10.927, -15.691], [-2.941, 4.653, -15.273], [-9.314, 10.597, -15.522], [2.579, 4.583, -15.277], [0.382, 3.401, -14.495], [-7.248, 8.652, -14.606], [-5.167, 6.478, -14.573], [-2.173, 7.757, -14.388], [-0.916, 5.516, -13.704], [1.617, 1.308, -13.88], [-2.538, 2.307, -13.563], [-7.548, 6.267, -13.534], [-9.992, 7.578, -13.623], [-8.033, 10.641, -13.106], [3.843, 4.479, -12.855], [-4.091, 4.769, -12.282], [-4.399, 8.246, -12.268], [-0.151, 3.776, -11.626], [-8.353, 8.705, -11.444], [-10.906, 8.5, -10.708], [-2.099, 8.48, -10.717], [-2.334, 4.281, -10.329], [2.254, 4.274, -10.598], [-6.111, 8.523, -10.263], [-6.371, 10.777, -8.935], [-2.104, 6.492, -8.965], [-6.366, 6.241, -8.97], [2.141, 2.13, -9.021], [-2.16, 2.065, -8.933], [-8.495, 6.372, -7.501], [0.0, 6.372, -7.501], [-4.247, 6.372, -7.501], [-8.495, 10.62, -7.501], [0.0, 2.124, -7.501], [-8.495, 8.496, -6.048], [-4.247, 4.248, -6.048], [-4.247, 8.496, -6.048], [0.0, 0.0, -6.048], [0.0, 4.248, -6.048], [-10.618, 8.496, -4.501], [-6.371, 4.248, -4.501], [-6.371, 8.496, -4.501], [2.124, 4.248, -4.501], [-2.124, 4.248, -4.501], [-6.371, 10.62, -2.952], [-2.124, 6.372, -2.952], [-6.371, 6.372, -2.952], [2.124, 2.124, -2.952], [-2.124, 2.124, -2.952], [-8.495, 6.372, -1.5], [0.0, 6.372, -1.5], [-4.247, 6.372, -1.5], [-8.495, 10.62, -1.5], [0.0, 2.124, -1.5], [-8.495, 8.496, -0.047], [-4.247, 4.248, -0.047], [-4.247, 8.496, -0.047], [0.0, 0.0, -0.047], [0.0, 4.248, -0.047], [-10.618, 8.496, 1.5], [-6.371, 4.248, 1.5], [-6.371, 8.496, 1.5], [2.124, 4.248, 1.5], [-2.124, 4.248, 1.5], [-6.371, 10.62, 3.048], [-2.124, 6.372, 3.048], [-6.371, 6.372, 3.048], [2.124, 2.124, 3.048], [-2.124, 2.124, 3.048], [-8.495, 6.372, 4.501], [0.0, 6.372, 4.501], [-4.247, 6.372, 4.501], [-8.495, 10.62, 4.501], [0.0, 2.124, 4.501], [-8.495, 8.496, 5.954], [-4.247, 4.248, 5.954], [-4.247, 8.496, 5.954], [0.0, 0.0, 5.954], [0.0, 4.248, 5.954], [-10.618, 8.496, 7.501], [-6.371, 4.248, 7.501], [-6.371, 8.496, 7.501], [2.124, 4.248, 7.501], [-2.124, 4.248, 7.501], [-6.324, 10.59, 9.051], [-2.116, 6.369, 9.005], [-6.527, 6.398, 9.077], [2.072, 2.145, 9.079], [-1.982, 2.093, 9.081], [-8.488, 10.549, 10.395], [-4.286, 6.645, 10.338], [0.059, 6.209, 10.467], [0.037, 2.01, 10.621], [-8.576, 6.507, 10.665], [-4.22, 4.281, 11.268], [-11.832, 8.256, 11.773], [-8.868, 8.675, 11.994], [0.266, 5.611, 12.956], [-4.651, 6.74, 12.864], [-0.075, 2.666, 13.145], [-4.712, 10.18, 13.347], [-2.556, 5.111, 13.38], [-6.134, 4.525, 13.243], [-6.697, 8.275, 13.566], [3.22, 4.378, 13.765], [-10.293, 10.108, 13.856], [-8.872, 8.349, 15.213], [-2.418, 1.728, 15.414], [-2.856, 7.154, 15.2], [-0.943, 4.369, 15.457], [-4.124, 4.287, 15.443], [-7.078, 11.092, 15.601], [-6.495, 6.192, 15.371], [0.739, 1.071, 16.045], [-5.25, 9.115, 16.28], [2.946, 3.128, 16.231], [-0.624, 6.528, 16.728], [-8.023, 9.784, 17.906], [-2.407, 8.49, 17.684], [-4.53, 6.41, 17.655], [-1.035, 2.547, 18.06], [0.983, 4.672, 18.02], [-10.195, 7.617, 17.949], [-3.849, 3.414, 18.822], [-7.295, 7.048, 18.312], [-10.931, 10.419, 19.008], [-1.807, 5.53, 18.812], [-5.26, 9.223, 19.333], [-8.845, 12.55, 19.107], [-5.84, 5.354, 20.351], [-8.92, 8.449, 20.432], [0.052, 3.623, 20.857], [-3.487, 7.223, 20.776], [-7.048, 10.856, 21.124], [-2.174, 1.596, 20.77], [-2.696, 4.464, 21.721], [-6.343, 8.005, 21.862], [-9.942, 11.441, 21.988], [-0.654, 6.643, 21.664], [-8.378, 5.823, 22.081], [-12.042, 9.327, 21.986]]}}, {"contact_face": "(10-10)", "contact_strains_percent": [0.6, -4.7], "area_angstrom2": 108.3, "formula": "As30Hf70In54P33", "electron_barrier_eV": -0.15, "hole_barrier_eV": 0.9, "interface_energy_J_per_m2": -0.84, "k_mesh": [4, 2, 1], "largest_force_eV_per_angstrom": 0.172, "relaxation_settled": true, "thickest_mixed_layer_angstrom": 2.6, "contact_atoms": 70, "contact_atoms_over_3.6_angstrom_from_the_semiconductors": 31, "structure_from_the_learned_potential": {"lattice_angstrom": [[4.247, 4.248, 0.0], [-12.742, 12.744, 0.0], [-3.172, 4.584, 42.141]], "species": ["Hf", "Hf", "Hf", "Hf", "Hf", "Hf", "Hf", "Hf", "Hf", "Hf", "Hf", "Hf", "Hf", "Hf", "P", "P", "P", "P", "Hf", "Hf", "Hf", "Hf", "P", "P", "Hf", "P", "P", "In", "Hf", "In", "In", "In", "In", "In", "As", "As", "As", "As", "As", "As", "In", "In", "In", "In", "In", "In", "P", "P", "P", "P", "P", "P", "In", "In", "In", "In", "In", "In", "As", "As", "As", "As", "As", "As", "In", "In", "In", "In", "In", "In", "P", "P", "P", "P", "P", "P", "In", "In", "In", "In", "In", "In", "As", "As", "As", "As", "As", "As", "In", "In", "In", "In", "In", "In", "P", "P", "P", "P", "P", "P", "In", "In", "In", "In", "In", "In", "As", "As", "As", "As", "As", "As", "In", "In", "In", "In", "In", "In", "P", "P", "P", "P", "P", "P", "In", "In", "In", "In", "In", "In", "Hf", "Hf", "Hf", "As", "As", "P", "As", "As", "Hf", "Hf", "Hf", "Hf", "Hf", "As", "As", "Hf", "Hf", "Hf", "Hf", "Hf", "Hf", "Hf", "Hf", "Hf", "Hf", "Hf", "Hf", "Hf", "Hf", "Hf", "Hf", "Hf", "Hf", "Hf", "Hf", "Hf", "Hf", "Hf", "Hf", "Hf", "Hf", "Hf", "Hf", "Hf", "Hf", "Hf", "Hf", "Hf", "Hf", "Hf", "Hf", "Hf", "Hf", "Hf", "Hf", "Hf", "Hf"], "cartesian_positions_angstrom": [[1.554, 4.647, -17.327], [-10.01, 11.16, -17.186], [-3.84, 6.241, -17.449], [0.978, 7.487, -17.422], [-5.13, 12.329, -17.185], [-10.566, 14.341, -17.063], [-4.362, 9.238, -17.019], [-6.573, 7.141, -16.345], [-7.287, 10.076, -16.157], [-0.557, 2.706, -15.956], [-1.179, 5.62, -16.279], [-1.389, 8.542, -15.872], [-7.816, 13.121, -15.709], [-8.504, 16.514, -15.478], [-10.267, 12.639, -15.138], [1.759, 3.431, -15.145], [-3.078, 4.338, -15.012], [-5.538, 8.769, -14.67], [-4.971, 11.284, -14.455], [1.138, 5.941, -14.43], [-3.791, 6.861, -14.542], [-9.76, 10.319, -14.226], [-7.394, 11.156, -13.749], [-1.302, 6.806, -13.807], [-10.68, 14.4, -13.52], [-0.581, 1.62, -13.561], [-8.05, 14.745, -13.434], [-2.368, 10.298, -13.415], [-4.25, 4.376, -12.574], [-0.294, 4.306, -12.381], [-8.285, 8.538, -12.112], [-8.695, 16.739, -11.808], [-8.3, 12.632, -11.85], [-4.225, 7.906, -11.834], [-2.346, 4.217, -10.682], [-10.625, 12.838, -10.591], [-1.922, 8.523, -10.616], [1.832, 4.158, -10.507], [-6.323, 8.551, -10.402], [-6.179, 12.761, -10.396], [-6.358, 10.649, -8.873], [-10.618, 10.651, -8.927], [-2.108, 6.361, -9.015], [-2.131, 10.573, -8.951], [2.114, 2.16, -8.877], [2.107, 6.389, -9.001], [-4.247, 10.62, -7.501], [-8.495, 10.62, -7.501], [0.0, 6.372, -7.501], [-4.247, 6.372, -7.501], [-8.495, 14.868, -7.501], [0.0, 2.124, -7.501], [-4.247, 12.744, -6.048], [-8.495, 12.744, -6.048], [0.0, 8.496, -6.048], [-4.247, 8.496, -6.048], [0.0, 0.0, -6.048], [0.0, 4.248, -6.048], [-6.371, 12.744, -4.501], [-10.618, 12.744, -4.501], [-2.124, 8.496, -4.501], [-6.371, 8.496, -4.501], [2.124, 4.248, -4.501], [-2.124, 4.248, -4.501], [-6.371, 10.62, -2.952], [-10.618, 10.62, -2.952], [-2.124, 6.372, -2.952], [-2.124, 10.62, -2.952], [2.124, 2.124, -2.952], [2.124, 6.372, -2.952], [-4.247, 10.62, -1.5], [-8.495, 10.62, -1.5], [0.0, 6.372, -1.5], [-4.247, 6.372, -1.5], [-8.495, 14.868, -1.5], [0.0, 2.124, -1.5], [-4.247, 12.744, -0.047], [-8.495, 12.744, -0.047], [0.0, 8.496, -0.047], [-4.247, 8.496, -0.047], [0.0, 0.0, -0.047], [0.0, 4.248, -0.047], [-6.371, 12.744, 1.5], [-10.618, 12.744, 1.5], [-2.124, 8.496, 1.5], [-6.371, 8.496, 1.5], [2.124, 4.248, 1.5], [-2.124, 4.248, 1.5], [-6.371, 10.62, 3.048], [-10.618, 10.62, 3.048], [-2.124, 6.372, 3.048], [-2.124, 10.62, 3.048], [2.124, 2.124, 3.048], [2.124, 6.372, 3.048], [-4.247, 10.62, 4.501], [-8.495, 10.62, 4.501], [0.0, 6.372, 4.501], [-4.247, 6.372, 4.501], [-8.495, 14.868, 4.501], [0.0, 2.124, 4.501], [-4.247, 12.744, 5.954], [-8.495, 12.744, 5.954], [0.0, 8.496, 5.954], [-4.247, 8.496, 5.954], [0.0, 0.0, 5.954], [0.0, 4.248, 5.954], [-6.371, 12.744, 7.501], [-10.618, 12.744, 7.501], [-2.124, 8.496, 7.501], [-6.371, 8.496, 7.501], [2.124, 4.248, 7.501], [-2.124, 4.248, 7.501], [-6.381, 10.627, 8.997], [-10.756, 10.621, 9.019], [-2.071, 6.396, 9.086], [-2.107, 10.592, 8.973], [2.154, 2.108, 9.037], [2.137, 6.39, 9.12], [-8.564, 10.692, 10.324], [-4.288, 6.379, 10.459], [0.096, 2.353, 10.516], [-4.224, 10.51, 10.443], [-8.524, 14.881, 10.62], [-0.038, 6.395, 10.819], [-8.305, 8.66, 11.754], [-5.241, 8.373, 11.84], [1.253, 4.213, 11.952], [-8.913, 12.583, 11.933], [-3.517, 4.488, 11.979], [0.561, 1.038, 12.667], [-3.166, 10.342, 12.808], [-8.934, 15.323, 13.111], [-0.947, 5.973, 13.367], [-1.446, 8.58, 13.91], [-0.629, 3.399, 14.166], [-6.4, 7.794, 14.344], [-6.887, 14.244, 14.468], [-7.996, 10.846, 14.532], [-10.087, 12.609, 14.612], [-3.845, 7.436, 14.576], [-4.762, 12.478, 14.617], [1.722, 5.002, 14.818], [-3.144, 4.093, 14.898], [2.36, 2.404, 15.366], [-4.337, 9.958, 15.277], [-0.042, 1.719, 16.346], [-1.877, 10.328, 16.257], [-6.663, 9.358, 16.358], [-1.355, 7.371, 16.472], [-8.053, 15.616, 16.529], [-0.702, 4.586, 16.697], [-7.394, 12.498, 16.582], [-9.502, 10.382, 17.044], [-3.436, 5.418, 17.594], [1.43, 6.702, 17.613], [-10.121, 13.409, 17.579], [-4.624, 11.593, 17.512], [2.013, 3.79, 17.714], [-3.972, 8.4, 17.585], [-7.595, 14.065, 19.207], [-12.528, 12.841, 19.368], [-0.393, 3.034, 19.381], [-0.99, 6.092, 19.368], [-1.581, 9.069, 19.253], [-6.439, 7.797, 19.182], [-7.132, 10.834, 19.132], [-9.767, 11.871, 20.275], [-10.37, 14.906, 20.421], [1.708, 5.201, 20.512], [-3.103, 3.978, 20.476], [-3.695, 6.976, 20.416], [-4.342, 9.982, 20.257], [-4.959, 13.002, 20.236], [-7.941, 15.497, 22.154], [-0.081, 1.562, 22.196], [-0.72, 4.579, 22.265], [-1.281, 7.596, 22.175], [-6.14, 6.342, 22.001], [-6.751, 9.389, 21.948], [-7.371, 12.414, 22.039], [-10.047, 13.364, 23.19], [2.019, 3.685, 23.299], [1.394, 6.698, 23.411], [-3.387, 5.519, 23.424], [-4.023, 8.528, 23.182], [-4.61, 11.556, 23.048], [-9.498, 10.227, 23.096]]}, "structure_relaxed_in_r2scan": {"lattice_angstrom": [[4.247, 4.248, 0.0], [-12.742, 12.744, 0.0], [-3.084, 4.605, 42.176]], "species": ["Hf", "Hf", "Hf", "Hf", "Hf", "Hf", "Hf", "Hf", "Hf", "Hf", "Hf", "Hf", "Hf", "Hf", "P", "P", "P", "P", "Hf", "Hf", "Hf", "Hf", "P", "P", "Hf", "P", "P", "In", "Hf", "In", "In", "In", "In", "In", "As", "As", "As", "As", "As", "As", "In", "In", "In", "In", "In", "In", "P", "P", "P", "P", "P", "P", "In", "In", "In", "In", "In", "In", "As", "As", "As", "As", "As", "As", "In", "In", "In", "In", "In", "In", "P", "P", "P", "P", "P", "P", "In", "In", "In", "In", "In", "In", "As", "As", "As", "As", "As", "As", "In", "In", "In", "In", "In", "In", "P", "P", "P", "P", "P", "P", "In", "In", "In", "In", "In", "In", "As", "As", "As", "As", "As", "As", "In", "In", "In", "In", "In", "In", "P", "P", "P", "P", "P", "P", "In", "In", "In", "In", "In", "In", "Hf", "Hf", "Hf", "As", "As", "P", "As", "As", "Hf", "Hf", "Hf", "Hf", "Hf", "As", "As", "Hf", "Hf", "Hf", "Hf", "Hf", "Hf", "Hf", "Hf", "Hf", "Hf", "Hf", "Hf", "Hf", "Hf", "Hf", "Hf", "Hf", "Hf", "Hf", "Hf", "Hf", "Hf", "Hf", "Hf", "Hf", "Hf", "Hf", "Hf", "Hf", "Hf", "Hf", "Hf", "Hf", "Hf", "Hf", "Hf", "Hf", "Hf", "Hf", "Hf", "Hf", "Hf"], "cartesian_positions_angstrom": [[1.439, 4.642, -17.44], [-10.109, 11.198, -17.228], [-3.928, 6.279, -17.429], [0.904, 7.535, -17.491], [-5.258, 12.374, -17.164], [-10.619, 14.38, -17.141], [-4.46, 9.249, -17.198], [-6.734, 7.131, -16.323], [-7.422, 10.055, -16.164], [-0.628, 2.681, -16.032], [-1.244, 5.606, -16.383], [-1.471, 8.534, -15.933], [-7.96, 13.074, -15.668], [-8.615, 16.565, -15.543], [-10.401, 12.682, -15.174], [1.653, 3.492, -15.266], [-3.175, 4.401, -15.108], [-5.57, 8.796, -14.825], [-5.047, 11.267, -14.447], [1.037, 6.034, -14.511], [-3.879, 6.871, -14.533], [-9.846, 10.315, -14.315], [-7.505, 11.112, -13.718], [-1.379, 6.818, -13.904], [-10.838, 14.507, -13.633], [-0.712, 1.643, -13.596], [-8.158, 14.774, -13.462], [-2.429, 10.198, -13.446], [-4.211, 4.335, -12.653], [-0.108, 4.381, -12.318], [-8.355, 8.527, -12.143], [-8.652, 16.802, -11.859], [-8.286, 12.718, -11.865], [-4.221, 7.99, -11.887], [-2.278, 4.235, -10.716], [-10.6, 12.791, -10.571], [-1.896, 8.532, -10.644], [1.934, 4.159, -10.446], [-6.348, 8.541, -10.447], [-6.176, 12.77, -10.366], [-6.362, 10.628, -8.893], [-10.62, 10.648, -8.913], [-2.111, 6.35, -9.05], [-2.13, 10.58, -8.979], [2.122, 2.119, -8.885], [2.118, 6.42, -9.021], [-4.247, 10.62, -7.501], [-8.495, 10.62, -7.501], [0.0, 6.372, -7.501], [-4.247, 6.372, -7.501], [-8.495, 14.868, -7.501], [0.0, 2.124, -7.501], [-4.247, 12.744, -6.048], [-8.495, 12.744, -6.048], [0.0, 8.496, -6.048], [-4.247, 8.496, -6.048], [0.0, 0.0, -6.048], [0.0, 4.248, -6.048], [-6.371, 12.744, -4.501], [-10.618, 12.744, -4.501], [-2.124, 8.496, -4.501], [-6.371, 8.496, -4.501], [2.124, 4.248, -4.501], [-2.124, 4.248, -4.501], [-6.371, 10.62, -2.952], [-10.618, 10.62, -2.952], [-2.124, 6.372, -2.952], [-2.124, 10.62, -2.952], [2.124, 2.124, -2.952], [2.124, 6.372, -2.952], [-4.247, 10.62, -1.5], [-8.495, 10.62, -1.5], [0.0, 6.372, -1.5], [-4.247, 6.372, -1.5], [-8.495, 14.868, -1.5], [0.0, 2.124, -1.5], [-4.247, 12.744, -0.047], [-8.495, 12.744, -0.047], [0.0, 8.496, -0.047], [-4.247, 8.496, -0.047], [0.0, 0.0, -0.047], [0.0, 4.248, -0.047], [-6.371, 12.744, 1.5], [-10.618, 12.744, 1.5], [-2.124, 8.496, 1.5], [-6.371, 8.496, 1.5], [2.124, 4.248, 1.5], [-2.124, 4.248, 1.5], [-6.371, 10.62, 3.048], [-10.618, 10.62, 3.048], [-2.124, 6.372, 3.048], [-2.124, 10.62, 3.048], [2.124, 2.124, 3.048], [2.124, 6.372, 3.048], [-4.247, 10.62, 4.501], [-8.495, 10.62, 4.501], [0.0, 6.372, 4.501], [-4.247, 6.372, 4.501], [-8.495, 14.868, 4.501], [0.0, 2.124, 4.501], [-4.247, 12.744, 5.954], [-8.495, 12.744, 5.954], [0.0, 8.496, 5.954], [-4.247, 8.496, 5.954], [0.0, 0.0, 5.954], [0.0, 4.248, 5.954], [-6.371, 12.744, 7.501], [-10.618, 12.744, 7.501], [-2.124, 8.496, 7.501], [-6.371, 8.496, 7.501], [2.124, 4.248, 7.501], [-2.124, 4.248, 7.501], [-6.358, 10.626, 9.016], [-10.74, 10.623, 9.046], [-2.08, 6.403, 9.112], [-2.116, 10.587, 9.0], [2.129, 2.102, 9.053], [2.169, 6.386, 9.135], [-8.536, 10.736, 10.337], [-4.299, 6.41, 10.485], [0.1, 2.403, 10.562], [-4.223, 10.601, 10.451], [-8.542, 14.966, 10.603], [-0.02, 6.421, 10.796], [-8.274, 8.714, 11.791], [-5.213, 8.445, 11.866], [1.408, 4.23, 11.943], [-8.875, 12.655, 11.942], [-3.526, 4.516, 12.009], [0.774, 1.061, 12.63], [-3.127, 10.347, 12.84], [-8.825, 15.393, 13.137], [-0.837, 6.008, 13.31], [-1.442, 8.54, 13.926], [-0.527, 3.466, 14.093], [-6.368, 7.771, 14.384], [-6.833, 14.215, 14.517], [-8.054, 10.848, 14.59], [-10.113, 12.601, 14.603], [-3.842, 7.464, 14.562], [-4.722, 12.479, 14.621], [1.756, 4.943, 14.844], [-3.07, 3.852, 14.856], [2.432, 2.384, 15.347], [-4.366, 9.968, 15.251], [0.023, 1.708, 16.202], [-1.931, 10.292, 16.251], [-6.688, 9.4, 16.359], [-1.337, 7.369, 16.509], [-8.01, 15.624, 16.564], [-0.668, 4.592, 16.664], [-7.358, 12.498, 16.576], [-9.495, 10.37, 17.159], [-3.428, 5.388, 17.524], [1.482, 6.661, 17.582], [-10.171, 13.407, 17.606], [-4.601, 11.549, 17.525], [1.997, 3.71, 17.761], [-3.982, 8.395, 17.575], [-7.654, 14.047, 19.262], [-12.546, 12.841, 19.426], [-0.407, 3.018, 19.418], [-0.993, 6.056, 19.342], [-1.576, 9.063, 19.272], [-6.425, 7.817, 19.223], [-7.12, 10.864, 19.175], [-9.797, 11.844, 20.301], [-10.381, 14.902, 20.474], [1.7, 5.192, 20.512], [-3.098, 3.966, 20.407], [-3.691, 6.938, 20.378], [-4.338, 9.981, 20.282], [-4.965, 13.027, 20.208], [-7.948, 15.489, 22.189], [-0.095, 1.548, 22.211], [-0.742, 4.572, 22.221], [-1.274, 7.598, 22.087], [-6.136, 6.343, 21.984], [-6.77, 9.381, 21.96], [-7.386, 12.449, 22.032], [-10.081, 13.356, 23.202], [2.026, 3.683, 23.291], [1.398, 6.685, 23.318], [-3.38, 5.506, 23.473], [-4.03, 8.506, 23.084], [-4.617, 11.536, 23.007], [-9.454, 10.262, 23.068]]}}], "notes_on_the_results": {"notes": ["in cells 1, 2, 3 and 4 the two interfaces together are rich in the semiconductor's anions, as the search could choose among a face's endings and add atoms; a real contact with fewer to draw on could have another barrier", "at electron barriers under 0.10 eV the Fermi level is inside r²SCAN's own conduction band, whose electrons may hold the barrier up", "in all of its cells the two crystals have mixed, so the interface isn't abrupt: the barrier there is that of the mixed layer found, and not of the contact's own crystal and face, and the interface energy includes the heat of that reaction, as far as this thin cell and short search let it go", "the search could add or remove atoms at the chemical potentials given, as if from a reservoir, and the interface energy includes what that gained; had the two crystals been their only source, with pure elements left over or the alloy's proportions shifted, the same cells would give −0.74 J/m², or less if those elements reacted in turn", "along (001) this ordered alloy is a stack of pure planes, and the search tried only three of each face's four endings, so which parent compound's layer meets the contact, and a surplus of up to a plane, may come from that limit or from only a slight preference"]}, "run_times": ["structure search with the learned potential PET-MAD, 7 runs (94 to 187 atoms): 386 to 1,221 s each on 16 vCPUs (AMD EPYC, Intel Xeon).", "r²SCAN relaxation in our DFT code, 2 runs (187 atoms): 357 to 611 s each on 60 vCPUs (AMD EPYC, Intel Xeon).", "r²SCAN single point in our DFT code (187 atoms): 808 s on 60 vCPUs (AMD EPYC).", "r²SCAN relaxation in our DFT code, 2 runs (94 to 151 atoms): 136 to 638 s each on 16 vCPUs (AMD EPYC, Intel Xeon).", "r²SCAN single point in our DFT code, 2 runs (94 to 151 atoms): 315 to 332 s each on 16 vCPUs (AMD EPYC).", "r²SCAN single point in our DFT code (187 atoms): 243 s on 60 vCPUs (Intel Xeon)."]}